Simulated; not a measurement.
{"material": "LaZn on α-Ga₂O₃(0001)", "family": "contacts to zinc oxide and gallium oxide", "design": {"semiconductor": "alpha-Ga2O3", "face": "(0001)", "contact": "LaZn"}, "name": "LaZn on α-Ga₂O₃(0001)", "semiconductor": "alpha-Ga2O3", "semiconductor_face": "(0001)", "contact": "LaZn", "contact_structure": "relaxed from COD 9008827", "contact_space_group": "Pm-3m", "spin": "none, so any magnetic order is left out", "terminating_element": null, "segregated_element": null, "method": "Periodic cells of alternating semiconductor and contact, each with two interfaces and its own orientation of the contact, which takes the strain. The learned potential PET-MAD chose each cell's endings and arrangement. Our DFT code then relaxed all but the semiconductor's middle in r²SCAN (PAW, 480 eV). A barrier joins r²SCAN's Fermi level to the bulk's HSE06 band edges through the electrostatic potential in that middle, with spin–orbit coupling in the valence edge. It and the interface energy are means of the cell's two interfaces. The interface energy is against the bulk semiconductor and the strained contact, whose strain energy is the learned potential's, at the chemical potentials given, which are in the middle of any range that is left free, and against the pure element for any added atoms. That with no reservoir has each cell at the potentials that favour it least, of those that the two crystals allow. A relaxation has settled once its forces are under 0.12 eV/Å and the next step promises under 0.03 eV, or once they are under 0.35 eV/Å and two steps have gained under 0.03 eV.", "check_against_measurements": {"summary": "This method failed its comparison with measurements on such contacts. Against published electron barriers of 28 contacts on ZnO and β-Ga₂O₃, it was 0.57 eV off (root mean square), and 0.28 eV too low on average. The difference between two contacts was 0.75 eV off, which is worse than the 0.25 eV of predicting none, as it makes barriers vary with the metal far more than measured ones do. Compounds and interface energies are unchecked. That comparison came before the search was made to favour stoichiometric faces, and a rerun of most of its cases was still worse than predicting none. The calculated gaps of ZnO and β-Ga₂O₃ are only 2.50 and 4.19 eV, against a measured 3.35 (as quoted in Allen's thesis, University of Canterbury, 2008) and 4.88 (as quoted by Mock et al., Physical Review B 96, 245205, 2017), so hole barriers are probably too low. So these values are this method's, and aren't known to be a real contact's.", "properties": {}}, "notes": ["every interface is clean and at 0 K; the search lets the outer 3 to 4 Å of each crystal mix, which for a reactive metal can take up most or all of the contact, as that may be only 11 Å thick", "the search is short and can miss the lowest arrangement, and the barriers have no image lowering or band bending", "the k-mesh is shifted to leave out the zone's centre, so states at a band's very edge aren't sampled; a negative barrier means that the Fermi level lies in the band, and its size is rough", "VASP supplied the band edges' small steps from the k-mesh to the true extrema, and the spin–orbit shift", "in choosing the cells, any more or less O than a stoichiometric face has was priced at whichever end of the semiconductor's range of chemical potentials favours it least"], "caution": "Some of these results are doubtful; see the notes after them.", "electron_barrier_eV": -0.02, "hole_barrier_eV": 4.64, "hse06_band_gap_eV": 4.62, "interface_energy_J_per_m2": -5.84, "interface_energy_with_no_reservoir_J_per_m2": -2.92, "values_are": "means over the cells", "cells_without_a_result": 0, "barrier_standard_error_eV": 0.27, "barrier_standard_error_is": "from the 0.27 eV by which such a contact's cells usually scatter", "chemical_potentials_against_the_elements_eV": {"Ga": -2.59, "O": -1.72, "La": -0.34, "Zn": -0.34}, "cells": [{"contact_face": "(111)", "contact_strains_percent": [-6.1, -6.1], "area_angstrom2": 43.0, "formula": "Ga39La14O67Zn11", "electron_barrier_eV": -0.02, "hole_barrier_eV": 4.64, "interface_energy_J_per_m2": -5.84, "rough_electron_barriers_at_the_semiconductors_upper_and_lower_faces_from_the_field_in_its_middle_eV": [-0.15, 0.11], "k_mesh": [6, 4, 1], "largest_force_eV_per_angstrom": 0.093, "relaxation_settled": true, "thickest_mixed_layer_angstrom": 3.3, "contact_atoms": 25, "contact_atoms_over_3.6_angstrom_from_the_semiconductors": 11, "structure_from_the_learned_potential": {"lattice_angstrom": [[4.984, 0.0, 0.0], [0.0, 8.633, 0.0], [0.106, -2.864, 39.009]], "species": ["Zn", "Zn", "La", "O", "La", "O", "O", "O", "La", "La", "O", "O", "La", "O", "Ga", "Ga", "Ga", "Ga", "O", "O", "O", "O", "O", "O", "Ga", "Ga", "Ga", "Ga", "O", "O", "O", "O", "O", "O", "Ga", "Ga", "Ga", "Ga", "O", "O", "O", "O", "O", "O", "Ga", "Ga", "Ga", "Ga", "O", "O", "O", "O", "O", "O", "Ga", "Ga", "Ga", "Ga", "O", "O", "O", "O", "O", "O", "Ga", "Ga", "Ga", "Ga", "O", "O", "O", "O", "O", "O", "Ga", "Ga", "Ga", "Ga", "O", "O", "O", "O", "O", "O", "Ga", "Ga", "Ga", "Ga", "O", "O", "O", "O", "O", "O", "Ga", "Ga", "Ga", "Ga", "O", "O", "O", "O", "O", "O", "Ga", "Ga", "Ga", "O", "O", "O", "La", "O", "La", "O", "La", "Zn", "O", "Zn", "Zn", "La", "La", "Zn", "Zn", "La", "La", "Zn", "Zn", "La", "La", "Zn", "Zn"], "cartesian_positions_angstrom": [[4.567, 6.452, -17.432], [4.144, 8.398, -15.852], [1.947, 2.657, -15.499], [4.602, 3.036, -14.76], [4.473, 5.29, -14.46], [4.136, 7.738, -13.936], [2.246, 4.903, -13.896], [1.94, 1.375, -13.657], [1.755, 7.667, -13.426], [4.385, 1.527, -12.932], [0.327, 5.878, -12.172], [0.49, 8.551, -11.593], [1.986, 4.411, -11.457], [0.0, 3.168, -11.368], [4.307, 7.162, -11.282], [2.391, 1.31, -10.482], [2.482, 7.142, -9.677], [4.877, 2.938, -9.512], [1.549, 5.629, -9.191], [1.714, 2.819, -9.122], [4.296, 7.169, -9.057], [4.027, 4.481, -9.065], [1.745, 0.115, -9.023], [4.001, 1.415, -8.959], [0.024, 0.01, -8.086], [2.448, 4.328, -8.04], [4.94, 5.765, -7.782], [2.53, 1.42, -7.528], [0.908, 4.328, -6.844], [0.776, 7.289, -6.823], [0.778, 1.34, -6.793], [3.246, 5.647, -6.779], [3.239, 3.001, -6.751], [3.482, 8.619, -6.733], [0.01, 2.895, -5.895], [2.473, 7.176, -5.908], [4.969, -0.017, -5.279], [2.508, 4.328, -5.27], [1.731, 8.508, -4.526], [4.228, 1.573, -4.519], [1.518, 2.882, -4.528], [4.243, 4.19, -4.515], [1.723, 5.882, -4.52], [3.998, 7.178, -4.508], [2.492, 1.439, -3.657], [0.0, 5.755, -3.657], [0.0, 2.878, -3.064], [2.492, 7.194, -3.064], [0.757, 4.445, -2.24], [3.249, 2.75, -2.24], [0.979, 1.439, -2.24], [3.249, 0.128, -2.24], [0.757, 7.066, -2.24], [3.471, 5.755, -2.24], [2.492, 4.316, -1.417], [0.0, 0.0, -1.417], [2.492, 1.439, -0.823], [0.0, 5.755, -0.823], [4.228, 1.311, 0.0], [1.736, 3.006, 0.0], [4.005, 4.316, 0.0], [1.736, 5.627, 0.0], [4.228, 7.322, 0.0], [1.513, 8.633, 0.0], [0.0, 2.878, 0.823], [2.492, 7.194, 0.823], [2.492, 4.316, 1.417], [4.984, 8.633, 1.417], [3.249, 5.884, 2.24], [0.757, 4.188, 2.24], [3.471, 2.878, 2.24], [0.757, 1.567, 2.24], [3.249, 8.505, 2.24], [0.979, 7.194, 2.24], [0.0, 5.755, 3.064], [2.492, 1.439, 3.064], [0.0, 2.878, 3.657], [2.492, 7.194, 3.657], [1.734, 2.736, 4.521], [4.234, 4.437, 4.496], [1.519, 5.765, 4.511], [4.221, 7.072, 4.516], [1.744, 0.136, 4.538], [4.02, 1.449, 4.546], [2.502, 4.304, 5.286], [4.982, 8.634, 5.283], [0.028, 5.74, 5.867], [2.474, 1.471, 5.924], [3.283, 5.626, 6.679], [0.989, 4.326, 6.741], [0.738, 7.377, 6.753], [3.261, 2.984, 6.809], [3.415, 0.027, 6.812], [0.799, 1.362, 6.948], [2.503, 7.135, 7.446], [4.982, 2.96, 7.747], [2.499, 4.373, 8.086], [4.959, 8.636, 8.132], [1.702, 5.98, 8.852], [4.165, 4.23, 8.969], [3.951, 7.252, 8.992], [1.507, 3.102, 9.131], [4.198, 1.482, 9.127], [1.479, 8.615, 9.467], [2.418, 1.571, 9.484], [4.931, 5.755, 9.702], [2.495, 7.141, 10.403], [3.57, 5.672, 11.102], [1.046, 6.23, 11.273], [2.369, 1.92, 11.4], [4.887, 1.396, 11.502], [3.409, 8.193, 11.717], [2.22, 4.138, 11.995], [4.824, 3.549, 12.705], [4.593, 6.661, 13.052], [2.564, 0.787, 13.21], [0.778, 0.041, 13.406], [4.308, 0.527, 14.933], [2.141, 5.209, 15.216], [4.614, 3.421, 15.048], [1.863, 8.179, 15.895], [2.06, 2.623, 17.121], [4.427, 6.261, 16.496], [1.974, 5.469, 18.247], [4.558, 0.572, 18.112], [4.515, 3.645, 18.389], [1.978, 8.237, 20.239], [4.442, 6.432, 20.401], [2.144, 2.619, 20.338], [1.897, 5.446, 21.952], [4.606, 0.938, 21.237]]}, "structure_relaxed_in_r2scan": {"lattice_angstrom": [[4.984, 0.0, 0.0], [0.0, 8.633, 0.0], [0.122, -2.782, 39.046]], "species": ["Zn", "Zn", "La", "O", "La", "O", "O", "O", "La", "La", "O", "O", "La", "O", "Ga", "Ga", "Ga", "Ga", "O", "O", "O", "O", "O", "O", "Ga", "Ga", "Ga", "Ga", "O", "O", "O", "O", "O", "O", "Ga", "Ga", "Ga", "Ga", "O", "O", "O", "O", "O", "O", "Ga", "Ga", "Ga", "Ga", "O", "O", "O", "O", "O", "O", "Ga", "Ga", "Ga", "Ga", "O", "O", "O", "O", "O", "O", "Ga", "Ga", "Ga", "Ga", "O", "O", "O", "O", "O", "O", "Ga", "Ga", "Ga", "Ga", "O", "O", "O", "O", "O", "O", "Ga", "Ga", "Ga", "Ga", "O", "O", "O", "O", "O", "O", "Ga", "Ga", "Ga", "Ga", "O", "O", "O", "O", "O", "O", "Ga", "Ga", "Ga", "O", "O", "O", "La", "O", "La", "O", "La", "Zn", "O", "Zn", "Zn", "La", "La", "Zn", "Zn", "La", "La", "Zn", "Zn", "La", "La", "Zn", "Zn"], "cartesian_positions_angstrom": [[4.406, 6.457, -17.509], [4.253, 8.399, -15.877], [1.901, 2.658, -15.58], [4.572, 3.106, -14.747], [4.479, 5.324, -14.414], [4.176, 7.811, -13.907], [2.259, 4.975, -13.764], [1.912, 1.419, -13.735], [1.789, 7.676, -13.529], [4.364, 1.551, -13.01], [0.287, 5.949, -12.091], [0.61, 8.617, -11.541], [1.92, 4.413, -11.443], [-0.026, 3.137, -11.332], [4.303, 7.298, -11.253], [2.139, 1.039, -10.828], [2.511, 7.109, -9.588], [4.875, 2.89, -9.492], [1.549, 5.626, -9.078], [1.691, 2.832, -8.985], [4.312, 7.154, -9.002], [4.066, 4.448, -8.974], [1.736, 0.092, -9.017], [4.045, 1.391, -8.901], [0.032, 0.01, -8.06], [2.457, 4.301, -8.004], [4.96, 5.743, -7.755], [2.521, 1.443, -7.66], [0.936, 4.343, -6.729], [0.772, 7.288, -6.767], [0.806, 1.312, -6.725], [3.259, 5.648, -6.735], [3.236, 2.984, -6.694], [3.468, 8.637, -6.712], [0.007, 2.874, -5.897], [2.489, 7.194, -5.906], [4.98, -0.009, -5.295], [2.498, 4.324, -5.272], [1.731, 8.5, -4.479], [4.236, 1.564, -4.476], [1.51, 2.885, -4.475], [4.228, 4.187, -4.471], [1.738, 5.885, -4.474], [4.007, 7.192, -4.475], [2.492, 1.439, -3.657], [0.0, 5.755, -3.657], [0.0, 2.878, -3.064], [2.492, 7.194, -3.064], [0.757, 4.445, -2.24], [3.249, 2.75, -2.24], [0.979, 1.439, -2.24], [3.249, 0.128, -2.24], [0.757, 7.066, -2.24], [3.471, 5.755, -2.24], [2.492, 4.316, -1.417], [0.0, 0.0, -1.417], [2.492, 1.439, -0.823], [0.0, 5.755, -0.823], [4.228, 1.311, 0.0], [1.736, 3.006, 0.0], [4.005, 4.316, 0.0], [1.736, 5.627, 0.0], [4.228, 7.322, 0.0], [1.513, 8.633, 0.0], [0.0, 2.878, 0.823], [2.492, 7.194, 0.823], [2.492, 4.316, 1.417], [4.984, 8.633, 1.417], [3.249, 5.884, 2.24], [0.757, 4.188, 2.24], [3.471, 2.878, 2.24], [0.757, 1.567, 2.24], [3.249, 8.505, 2.24], [0.979, 7.194, 2.24], [0.0, 5.755, 3.064], [2.492, 1.439, 3.064], [0.0, 2.878, 3.657], [2.492, 7.194, 3.657], [1.738, 2.733, 4.48], [4.224, 4.443, 4.458], [1.512, 5.757, 4.469], [4.23, 7.079, 4.485], [1.737, 0.132, 4.499], [4.014, 1.434, 4.495], [2.496, 4.303, 5.285], [4.986, 8.641, 5.312], [0.022, 5.74, 5.882], [2.48, 1.452, 5.916], [3.262, 5.637, 6.647], [0.994, 4.305, 6.674], [0.749, 7.348, 6.729], [3.286, 2.977, 6.73], [3.422, 0.002, 6.776], [0.757, 1.314, 6.82], [2.496, 7.14, 7.513], [4.999, 2.918, 7.717], [2.516, 4.35, 8.06], [4.964, 8.605, 8.139], [1.708, 5.909, 8.841], [4.198, 4.215, 8.887], [3.977, 7.194, 8.964], [1.542, 3.002, 8.953], [4.236, 1.456, 9.104], [1.601, 8.528, 9.256], [2.444, 1.529, 9.503], [4.934, 5.7, 9.734], [2.508, 7.062, 10.418], [3.552, 5.587, 11.082], [1.019, 6.235, 11.26], [2.315, 1.929, 11.343], [4.839, 1.392, 11.631], [3.378, 8.156, 11.679], [2.205, 4.112, 12.132], [4.829, 3.534, 12.724], [4.596, 6.617, 13.144], [2.534, 0.575, 13.285], [0.711, 0.021, 13.382], [4.274, 0.576, 14.96], [2.165, 5.268, 15.312], [4.636, 3.496, 15.143], [1.839, 8.255, 16.108], [2.105, 2.749, 16.994], [4.406, 6.26, 16.67], [1.979, 5.45, 18.463], [4.455, 0.709, 18.066], [4.476, 3.759, 18.392], [1.939, 8.351, 20.178], [4.421, 6.601, 20.392], [2.015, 2.665, 20.206], [1.902, 5.42, 22.025], [4.51, 1.086, 21.2]]}}], "notes_on_the_results": {"notes": ["in cell 1 one or more of the contact's atoms have at least four O neighbours, as in their oxide, which the mixed layer's thickness can miss; the barrier is that of this reacted interface", "in cell 1 the two interfaces together hold much more O than the semiconductor's formula gives, as the search could add and remove atoms; a real contact with less O to draw on could have another barrier", "at electron barriers under 0.27 eV the Fermi level is inside r²SCAN's own conduction band, whose electrons may hold the barrier up", "in its cell the two crystals have mixed, so the interface isn't abrupt: the barrier there is that of the mixed layer found, and not of the contact's own crystal and face, and the interface energy includes the heat of that reaction, as far as this thin cell and short search let it go", "the search could add or remove atoms at the chemical potentials given, as if from a reservoir, and the interface energy includes what that gained; had the two crystals been their only source, with pure elements left over, the same cells would give −2.92 J/m², or less if those elements reacted in turn"]}, "run_times": ["structure search with the learned potential PET-MAD, 3 runs (131 to 181 atoms): 465 to 996 s each on 16 vCPUs (AMD EPYC, Intel Xeon).", "r²SCAN relaxation in our DFT code (131 atoms): 451 s on 16 vCPUs (Intel Xeon).", "r²SCAN single point in our DFT code (131 atoms): 902 s on 16 vCPUs (Intel Xeon)."]}